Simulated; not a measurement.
{"material": "AlN with Si on 6.25% of the cation sites and compensating vacancies on 2.08% of the cation sites, as a (0001) film at +1% biaxial strain", "series": ["AlN with 3 X on cation sites and 1 cation vacancy, in a cell of 48 formula units, as a film at +1% strain: the element X changes", "AlN with 3 Si on cation sites and 1 cation vacancy, in a cell of 48 formula units, as a film: the strain changes"], "method": "Plane-wave PAW DFT in our DFT code, with static nuclei, in a neutral periodic cell of 48 formula units, Al44Si3N48. Structures were searched with the learned potential PET-MAD, which also proposed the steps, and relaxed on r²SCAN+rVV10's forces at the k-point (¼, ¼, ¼). Values in r²SCAN, PBEsol and LDA are each relaxed again in that functional, on its own lattice, and HSE06's are single points on the r²SCAN+rVV10 structures. Energies, gaps and charges are taken on four k-points that include Γ, after a search for lower electronic states, which also tries spin in the main method, and in the others if the gap is narrow. A gap is between the last filled and the first empty level there, a defect's included. The smooth cutoff is centred at 570 eV, or 510 eV in HSE06. The film is a bulk cell with no surfaces, whose plane is held at this strain from the same composition's stress-free wurtzite phase (positive is tensile). Its height is free. The cations are in one fixed quasi-random arrangement. Coordinations are Hoppe's effective ones, with their weighted bond lengths. The dopants' and vacancies' sites aren't searched again in the reversed state, so it can differ in energy. Uniform reversal is a climbing elastic band on which the columns of atoms along c are held in step. The atoms are otherwise free. A barrier is its top over the starting state. That top wasn't tested for a second unstable direction, so a lower way may lie beside it. The polarisation is half the charge that a reversal moves along c, by Berry phases. Those phases, and the images' and the reversed state's energies, are at (¼, ¼, ¼). The steepest slope is the field along c at which the band's own path would run downhill throughout. Nothing is relaxed in a field, so it only estimates the intrinsic coercive field. Real films switch by nuclei and moving walls, at lower fields. The free path holds no atoms, and its barrier depends on the cell's size. It was searched with PET-MAD, on which its way between the saddles rests. The other methods have only the saddle that is highest in the main one.", "known_errors": ["The checks against measurements give mean differences, for r²SCAN+rVV10 unless another method is named. Our marks were set beforehand. A value's is in brackets, and changes between compositions or stresses have to be within 50% of their size, with 80% going the right way.", "The polarisation, against the remanent one of AlScN, AlBN, AlYN, AlGdN, GaScN and ZnMgO films: 7% off on 15 values (mark 10%); the changes are 37% off; 6 of 6 go the right way. This met our marks.", "The steepest slope of a uniform reversal's energy against its polarisation, in stress-free cells, against alloy films' coercive fields: 4.0 times as large on 9 values (mark 50%). This missed our marks. In clamped AlScN it's 6 times. Films switch by nuclei and moving walls.", "That slope's relative changes, against those of coercive fields: the changes are 39% off; 12 of 14 go the right way. This met our marks.", "Barriers have no measured values. Other dopants weren't checked, nor the effects of vacancies.", "VASP's r²SCAN+rVV10 differs by 1% on 6 barriers (of 228 meV per formula unit on average).", "In undoped crystals, on 24 barriers (of 409 meV per formula unit on average), the differences from the RPA are 3% for r²SCAN+rVV10, 4% for r²SCAN, 8% for PBEsol, 4% for LDA and 2% for HSE06.", "The free path is searched twice, the second time harder, and the lower sound one is kept. ", "Our DFT code warns that the Berry phases' mesh is coarse, but 2×2×4 k-points changed 7 polarisations by 0.2% at most.", "Another quasi-random arrangement of the dopants changed 12 uniform barriers by 4% on average, and 19 meV per formula unit at most."], "starting_state": {"r²SCAN+rVV10": {"a_A": 3.126, "c_A": 4.937, "c_over_a": 1.58, "mean_u": 0.3843, "least_and_most_buckling_of_a_column_A": [0.36, 0.68], "volume_per_cation_site_A3": 20.89, "by_element": {"Al": {"coordination": 4.0, "bond_A": 1.895, "bader_charge_e": 2.5}, "Si": {"coordination": 3.9, "bond_A": 1.771, "bader_charge_e": 3.15}, "N": {"coordination": 3.9, "bond_A": 1.884, "bader_charge_e": -2.49}}, "mean_stress_in_the_plane_GPa": 4.5}, "gap_eV": {"r²SCAN+rVV10": 3.21, "HSE06": 3.96}}, "uniform_reversal": {"by the layered hexagonal structure": {"motion": "Each buckled layer flattens, and buckles the other way.", "barrier_meV_per_formula_unit": {"r²SCAN+rVV10": 337.2, "r²SCAN": 344.0, "PBEsol": 302.1, "LDA": 305.6, "HSE06": 335.1}, "polarisation_uC_per_cm2": {"r²SCAN+rVV10": 132.0, "r²SCAN": 131.8, "PBEsol": 130.6, "LDA": 132.6}, "steepest_slope_as_a_field_there_and_back_MV_per_cm": {"r²SCAN+rVV10": [33.2, 33.2], "r²SCAN": [33.5, 33.6], "PBEsol": [29.5, 29.5], "LDA": [30.3, 30.4]}, "reversed_state's_energy_meV_per_formula_unit": {"r²SCAN+rVV10": -0.3, "r²SCAN": -0.3, "PBEsol": -0.3, "LDA": -0.3}, "r²SCAN+rVV10": {"anions'_mean_travel_against_the_cations_A": 1.147, "effective_charge_of_an_anion_over_that_travel_e": -3.0, "images": {"charge_switched_uC_per_cm2": [0.0, 7.8, 19.1, 35.7, 59.7, 92.0, 132.0, 172.0, 204.3, 228.1, 244.8, 256.1, 263.9], "energy_meV_per_formula_unit": [0.0, 18.1, 65.6, 135.0, 218.8, 299.5, 337.5, 299.7, 218.6, 135.4, 65.8, 18.0, -0.3], "largest_force_left_eV_per_A": 0.06}}, "top": {"r²SCAN+rVV10": {"a_A": 3.126, "c_A": 4.359, "c_over_a": 1.395, "mean_u": 0.5001, "least_and_most_buckling_of_a_column_A": [0.0, 0.0], "volume_per_cation_site_A3": 18.44, "by_element": {"Al": {"coordination": 3.8, "bond_A": 1.848, "bader_charge_e": 2.53}, "Si": {"coordination": 3.7, "bond_A": 1.732, "bader_charge_e": 3.19}, "N": {"coordination": 3.7, "bond_A": 1.838, "bader_charge_e": -2.52}}, "mean_stress_in_the_plane_GPa": -24.9}, "gap_eV": {"r²SCAN+rVV10": 3.89, "HSE06": 4.61}}}}, "lowest_free_path_found": {"search": "PET-MAD relaxed 10 paths, towards 1 reversed state. The one that was kept, by its r²SCAN+rVV10 top, began as the route by the layered hexagonal structure, taken by single columns. It has 25 high summits in PET-MAD, of which r²SCAN+rVV10 refined 1.", "barrier_meV_per_formula_unit": {"r²SCAN+rVV10": 67.0, "r²SCAN": 64.4, "PBEsol": 65.1, "LDA": 67.4, "HSE06": 65.3}, "r²SCAN+rVV10": {"barrier_eV_per_cell": 3.22, "barrier_over_the_lowest_uniform_one": 0.2, "columns_at_the_top": {"under a fifth of the way": 11, "on their way": 1, "over four fifths of the way": 12}}, "top": {"r²SCAN+rVV10": {"a_A": 3.126, "c_A": 4.991, "c_over_a": 1.597, "mean_u": 0.5029, "least_and_most_buckling_of_a_column_A": [-0.71, 0.71], "volume_per_cation_site_A3": 21.11, "by_element": {"Al": {"coordination": 3.9, "bond_A": 1.889, "bader_charge_e": 2.5}, "Si": {"coordination": 3.6, "bond_A": 1.753, "bader_charge_e": 3.12}, "N": {"coordination": 3.8, "bond_A": 1.878, "bader_charge_e": -2.49}}, "mean_stress_in_the_plane_GPa": 3.4}, "gap_eV": {"r²SCAN+rVV10": 3.3, "HSE06": 4.07}}}, "changes": {"from": "AlN with Si on 6.25% of the cation sites and compensating vacancies on 2.08% of the cation sites, as a (0001) film at 0% biaxial strain", "the barrier to uniform reversal by the layered hexagonal structure, in meV per formula unit": {"r²SCAN+rVV10": -70.0, "r²SCAN": -68.6, "PBEsol": -68.2, "LDA": -71.3, "HSE06": -69.2, "methods_agree_on_the_sign": "yes"}, "the barrier on the lowest free path found, in meV per formula unit": {"r²SCAN+rVV10": -4.5, "r²SCAN": -3.6, "PBEsol": -5.0, "LDA": -5.7, "HSE06": -3.1, "methods_agree_on_the_sign": "yes"}, "the polarisation that reverses by the layered hexagonal structure, in μC/cm²": {"r²SCAN+rVV10": -4.7, "r²SCAN": -4.6, "PBEsol": -4.9, "LDA": -5.1, "methods_agree_on_the_sign": "yes"}}, "r²SCAN+rVV10_structure_at_the_top_by_the_layered_hexagonal_structure": {"cell_A": [[9.377, 0.0, 0.0], [0.0, 10.828, 0.0], [0.0, 0.0, 8.719]], "fractional_positions": {"Al": "0.9976 0.0006 0.9700; 0.1654 0.2521 0.9710; 0.9977 0.1676 0.2213; 0.1658 0.4172 0.2221; 0.0018 0.0002 0.4709; 0.1668 0.2492 0.4712; 0.9986 0.1675 0.7202; 0.1678 0.4175 0.7204; 0.9951 0.4985 0.9709; 0.1670 0.7480 0.9710; 0.9979 0.6662 0.2195; 0.1669 0.9174 0.2109; 0.9995 0.5003 0.4708; 0.1681 0.7519 0.4698; 0.0003 0.6660 0.7208; 0.1678 0.9170 0.7300; 0.3349 0.0009 0.9705; 0.5032 0.2564 0.9787; 0.3350 0.1680 0.2131; 0.5099 0.4227 0.2573; 0.4998 0.2464 0.4648; 0.3359 0.1702 0.7293; 0.3385 0.4969 0.9789; 0.5050 0.7446 0.9627; 0.3357 0.6661 0.2204; 0.5017 0.9132 0.2119; 0.3310 0.5005 0.4644; 0.4961 0.7529 0.4764; 0.3347 0.6633 0.7207; 0.5005 0.9154 0.7284; 0.6680 0.0000 0.9702; 0.8321 0.2556 0.9704; 0.6682 0.1667 0.2224; 0.8266 0.4224 0.2481; 0.6657 0.9990 0.4708; 0.8335 0.2514 0.4711; 0.6665 0.1691 0.7198; 0.8257 0.4200 0.6937; 0.6645 0.5009 0.9706; 0.8279 0.7457 0.9628; 0.8318 0.9128 0.2208; 0.8351 0.7500 0.4764; 0.6647 0.6556 0.6840; 0.8322 0.9147 0.7194", "Si": "0.3330 0.0007 0.4707; 0.5045 0.4188 0.6877; 0.6663 0.6619 0.2533", "N": "0.9991 0.9982 0.2206; 0.1675 0.2491 0.2208; 0.0010 0.1652 0.4703; 0.1667 0.4155 0.4722; 0.0003 0.9987 0.7204; 0.1678 0.2494 0.7215; 0.9987 0.1671 0.9713; 0.1673 0.4191 0.9702; 0.9995 0.5003 0.2228; 0.1675 0.7512 0.2192; 0.0029 0.6694 0.4690; 0.1763 0.9216 0.4710; 0.9995 0.5002 0.7190; 0.1685 0.7501 0.7216; 0.9988 0.6679 0.9714; 0.1677 0.9176 0.9700; 0.3352 0.9995 0.2225; 0.5013 0.2526 0.2282; 0.3324 0.1568 0.4710; 0.4938 0.4124 0.4772; 0.3350 0.0019 0.7188; 0.5002 0.2590 0.7158; 0.3361 0.1678 0.9715; 0.4994 0.4164 0.9681; 0.3358 0.4991 0.2270; 0.5086 0.7455 0.2251; 0.3319 0.6676 0.4702; 0.4897 0.9225 0.4698; 0.3430 0.4951 0.7170; 0.5012 0.7490 0.7136; 0.3347 0.6656 0.9710; 0.4995 0.9139 0.9706; 0.6661 0.9986 0.2207; 0.8320 0.2527 0.2228; 0.6668 0.1643 0.4718; 0.8356 0.4164 0.4712; 0.6653 0.0002 0.7204; 0.8328 0.2511 0.7188; 0.6657 0.1664 0.9704; 0.8315 0.4183 0.9706; 0.6657 0.5108 0.2075; 0.8237 0.7442 0.2250; 0.6644 0.6740 0.4640; 0.8346 0.9174 0.4704; 0.6555 0.4948 0.7340; 0.8301 0.7464 0.7137; 0.6664 0.6669 0.9733; 0.8333 0.9136 0.9701"}}, "run_times": ["one route's r²SCAN+rVV10 relaxations and elastic bands in our DFT code, with starts and steps from PET-MAD (95 atoms): 652 s on 8 vCPUs (AMD EPYC 9755).", "a search for paths with PET-MAD, and its r²SCAN+rVV10 saddles in our DFT code, 2 runs (95 atoms): 2,871 to 4,398 s each on 16 vCPUs (AMD EPYC 9755, Intel Xeon 6975P-C).", "r²SCAN+rVV10 single points in our DFT code, with a search for lower electronic states and Bader charges (95 atoms): 228 s on 8 vCPUs (AMD EPYC 9755).", "the phases, bands and saddle relaxed again in r²SCAN, in our DFT code, with steps from PET-MAD (95 atoms): 321 s on 8 vCPUs (AMD EPYC 9755).", "r²SCAN single points in our DFT code, with a search for lower electronic states (95 atoms): 65 s on 8 vCPUs (AMD EPYC 9755).", "the phases, bands and saddle relaxed again in PBEsol, in our DFT code, with steps from PET-MAD (95 atoms): 277 s on 8 vCPUs (AMD EPYC 9755).", "PBEsol single points in our DFT code, with a search for lower electronic states (95 atoms): 35 s on 8 vCPUs (AMD EPYC 9755).", "the phases, bands and saddle relaxed again in LDA, in our DFT code, with steps from PET-MAD (95 atoms): 233 s on 8 vCPUs (AMD EPYC 9755).", "LDA single points in our DFT code, with a search for lower electronic states (95 atoms): 39 s on 8 vCPUs (AMD EPYC 9755).", "HSE06 single points in our DFT code, with a search for lower electronic states (95 atoms): 20 s on one H100.", "r²SCAN+rVV10 single points in our DFT code, with a search for lower electronic states and Berry phases (95 atoms): 111 s on 8 vCPUs (AMD EPYC 9755).", "r²SCAN single points in our DFT code, with a search for lower electronic states and Berry phases (95 atoms): 144 s on 8 vCPUs (AMD EPYC 9755).", "PBEsol single points in our DFT code, with a search for lower electronic states and Berry phases (95 atoms): 80 s on 8 vCPUs (AMD EPYC 9755).", "LDA single points in our DFT code, with a search for lower electronic states and Berry phases (95 atoms): 73 s on 8 vCPUs (AMD EPYC 9755)."]}